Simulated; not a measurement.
{"material": "amorphous Hf₇₀Ta₃₀ oxide", "nominal_atomic_percent": {"Hf": 22.22, "O": 68.25, "Ta": 9.52}, "how_its_cells_were_made": "The learned potential PET-MAD-S 1.6 cooled 6 melts of about 104 atoms (starting temperature 4400 to 4500 K) at 96 to 99 K/ps, with its pressure corrected to DFT's, to 45% of their starting temperature, and then to 300 K in a few ps. VASP, in r²SCAN+rVV10 without spin, then relaxed each glass's atoms and volume at 0 K. Springs kept the hot anions from pairing. So fast a quench leaves more disorder than a real glass has, and the composition may really crystallise or unmix.", "cell": "Number 1 of 6. One cell's values scatter about the glass's.", "atoms_in_the_cell": {"Hf": 22, "O": 69, "Ta": 10}, "structure": {"method": "A learned potential's quench, last relaxed in r²SCAN+rVV10 by our DFT code.", "cubic_cell_side_angstrom": 10.861, "positions_angstrom": {"Hf": [[9.48, 8.99, 3.19], [5.64, 5.65, 10.07], [3.62, 1.22, 8.5], [7.45, 3.41, 1.49], [8.75, 9.1, 6.66], [5.98, 8.83, 9.03], [1.36, 3.67, 8.93], [3.19, 3.57, 0.82], [3.19, 9.12, 7.48], [6.83, 0.8, 7.27], [0.14, 3.75, 4.29], [9.27, 3.2, 7.39], [10.72, 6.2, 8.0], [8.49, 5.78, 5.53], [3.23, 4.53, 4.68], [8.56, 1.6, 4.62], [4.2, 6.8, 2.55], [0.86, 0.94, 2.35], [6.55, 9.73, 3.59], [2.48, 7.1, 10.04], [0.39, 9.61, 8.94], [1.44, 8.5, 1.69]], "O": [[1.26, 3.99, 0.15], [7.76, 8.75, 2.13], [5.98, 7.61, 3.44], [1.14, 0.21, 4.41], [8.46, 10.67, 3.63], [2.52, 7.99, 3.46], [1.99, 2.13, 7.57], [2.11, 8.61, 5.71], [6.77, 7.15, 9.51], [0.99, 6.57, 0.72], [7.41, 2.7, 6.27], [4.95, 10.48, 7.97], [6.3, 0.72, 4.85], [5.92, 4.7, 8.28], [10.78, 1.35, 0.65], [10.8, 4.63, 2.56], [7.61, 1.43, 0.44], [4.98, 3.36, 4.6], [3.85, 4.47, 6.58], [3.52, 4.88, 2.53], [9.14, 3.97, 4.98], [10.21, 5.32, 9.69], [5.15, 2.12, 7.39], [3.12, 2.89, 9.7], [10.34, 2.07, 5.96], [1.74, 5.63, 8.77], [2.35, 10.49, 8.77], [6.38, 4.1, 0.03], [1.25, 8.85, 10.58], [8.04, 1.84, 8.6], [1.47, 5.59, 4.64], [9.21, 3.49, 0.56], [0.26, 10.65, 7.15], [3.71, 5.46, 10.59], [3.29, 7.78, 1.06], [5.81, 6.58, 1.19], [6.43, 5.44, 5.61], [10.21, 8.87, 5.1], [7.03, 9.06, 5.35], [3.73, 0.91, 3.97], [10.43, 2.57, 9.03], [7.29, 2.26, 3.18], [4.03, 8.14, 9.26], [8.53, 7.02, 3.86], [7.64, 7.31, 6.59], [2.28, 2.26, 1.93], [7.3, 4.94, 2.75], [9.0, 6.36, 1.07], [4.91, 7.97, 6.96], [10.77, 9.9, 2.02], [6.28, 9.82, 10.72], [1.89, 2.94, 4.88], [4.24, 6.38, 4.66], [4.65, 9.28, 4.56], [9.72, 10.7, 9.69], [9.92, 8.23, 8.12], [0.27, 4.25, 7.24], [5.2, 2.46, 1.68], [10.42, 6.54, 5.94], [10.29, 2.02, 3.4], [8.8, 5.12, 7.46], [2.4, 10.26, 2.37], [2.91, 0.0, 6.23], [0.14, 7.54, 3.04], [4.53, 0.99, 10.3], [1.6, 7.98, 8.19], [8.49, 0.26, 6.21], [7.44, 9.82, 8.05], [5.5, 0.01, 2.32]], "Ta": [[0.88, 7.44, 4.79], [7.52, 6.72, 2.15], [1.16, 1.07, 6.16], [9.39, 1.57, 10.3], [10.57, 5.14, 0.73], [2.94, 10.0, 4.26], [5.85, 7.39, 5.49], [5.62, 3.89, 6.69], [5.88, 0.61, 0.57], [5.3, 1.82, 3.59]]}}, "density": {"method": "The volume that VASP's r²SCAN+rVV10 gave after the learned potential's quench.", "known_error": "It was 4% from the measured density (root mean square) in 45 oxide glasses and dense films.", "g_per_cm3": 8.87}, "thermal_conductivity": {"method": "Calculated by the harmonic theory of Allen and Feldman, in r²SCAN+rVV10 without spin, by our plane-wave PAW DFT code. That relaxed the cell's atoms again at its volume, to 0.003 eV/Å, and found its force constants by perturbation theory, at 500 eV and Γ. They were interpolated to 4×4×4 wavevectors, with the long-ranged forces of the Born charges. A mode's diffusivity sums its couplings to the others by the heat flux, and we gave that sum's delta function a Gaussian's standard deviation of 1.1 meV, which is four spacings of the lower half of the modes. The modes have Bose–Einstein statistics, and the structure is frozen at every temperature. Anharmonicity, the long free paths of sound waves, any electrons' heat and a film's interfaces are left out.", "known_error": "It usually reads low, and it failed its check on films. For about 55 bulk oxide glasses at room temperature, it gave a median 0.8 of the measured value, and 0.65 to 1.1 for eight in ten. About a quarter of those were measured as diffusivities, which we multiplied by our own heat capacities. For 19 oxide and nitride films the median was 0.8 too, but that range was 0.5 to 1.6, and it predicted the changes between one laboratory's films no better than assuming none. In–Zn and In–Ga–Zn oxides read 0.45 to 0.75, and no oxide of Hf or Zr could be checked. Other temperatures are nearly unchecked, and the cold values can be much lower still, as Si₃N₄'s was at 100 K.", "at_300_k_w_per_m_k": 0.807, "along_x_y_and_z_at_300_k_w_per_m_k": [0.79, 0.829, 0.804], "by_temperature_w_per_m_k": {"100 K": 0.391, "150 K": 0.543, "200 K": 0.659, "250 K": 0.745, "300 K": 0.807, "400 K": 0.887, "500 K": 0.932, "600 K": 0.96}}, "dielectric_response": {"method": "Perturbation theory in r²SCAN+rVV10 by our DFT code, on a shifted 2×2×2 mesh, with the ions' part from the harmonic modes at Γ. One soft mode can dominate that part in a cell.", "known_error": "These weren't themselves checked against measurements. In 356 oxide cells both constants were a median 2% above those of a method in VASP, whose static constant erred by about 25% against measured oxides. That one was 1.6 to 1.8 times too high for five of nine films with much La or Zr, and only 0.4 to 0.6 of the four highest measured constants, those of Nb₂O₅, SrTa₂O₆, LaLuO₃ and a bismuth borate.", "electronic_dielectric_constant": 4.41, "static_dielectric_constant": 21.3, "mean_born_charges_e": {"Hf": 5.14, "O": -2.52, "Ta": 6.08}}, "run_times": ["r²SCAN+rVV10 relaxation, perturbation theory with a field and Allen–Feldman sums in our DFT code (101 atoms): 854 s on 16 vCPUs (AMD EPYC)."]}